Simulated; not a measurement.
{"formula": "Cs3Rb4NaCl8", "space_group": "R-3m", "property": "orbital make-up of the electronic states", "method": {"name": "r²SCAN+rVV10, with Löwdin's projections of the states", "program": "our DFT code", "known_error": "In our tests on 61 crystals, our DFT code and VASP agreed within 0.05 eV on a centre and 1 point on a share nine times in ten, but another choice of orbitals often changes a share by 10 to 60% of itself, and typically moves a centre by 0.1 eV, or by 0.3 for an early metal's d and 0.7 for a metal's p."}, "notes": ["Our DFT code projects the states on free atoms' orbitals, made orthogonal by Löwdin's method, and our own script averages over energy, so counts and shares are approximate.", "A shell's centre is the mean energy of the middle 80% of its filled states, over all its element's atoms, and its marks are the means around their 10% and 90% points. Its count includes its share of the bonds, so a formally empty shell has one too.", "Energies are from the valence-band top, and states are counted down to −17 eV. A shell may have gaps between its marks, so its centre is a mean and needn't be a level. Weight in a distant band can pull a mark far out, and the centre too.", "The shares of the highest filled and the lowest empty state are means over any states that are degenerate with them. Those within 0.3 eV can differ, since a flatter band nearby can outweigh that state.", "The empty d shell of Cs isn't projected on, so the other atoms' shares take in part of that weight.", "These states are calculated without spin–orbit coupling, which would split Cs 5p and Rb 4p.", "The remaining notes are on the crystal's structure and ground state.", "The gap of a halide in r²SCAN+rVV10 is typically 25 to 35% too narrow, by our tests."], "caution": "Some of these results are doubtful; see the notes after them.", "structure": {"cell": {"a": 9.356, "c": 22.849}, "sites": [["Cs", "9d", 0.5, 0, 0.5], ["Rb", "3a", 0, 0, 0], ["Rb", "9e", 0.5, 0, 0], ["Na", "3b", 0, 0, 0.5], ["Cl", "6c", 0, 0, 0.2561], ["Cl", "18h", 0.1543, 0.8457, 0.5825]], "relaxed_in": "r²SCAN+rVV10", "starting_structure": "a calculated one from the Alexandria database"}, "values": {"filled_shells": {"Cs 5p": {"electrons_per_atom": 6.0, "centre_eV": -5.72, "lower_mark_eV": -5.9, "upper_mark_eV": -5.4}, "Rb 4p": {"electrons_per_atom": 6.0, "centre_eV": -8.24, "lower_mark_eV": -9.0, "upper_mark_eV": -8.0}, "Cl 3p": {"electrons_per_atom": 5.8, "centre_eV": -0.35, "lower_mark_eV": -0.7, "upper_mark_eV": -0.1}}, "shares_within_0.3_eV_of_the_valence_band_top_percent": {"Cl 3p": 96, "the rest": 4}, "shares_within_0.3_eV_of_the_conduction_band_bottom_percent": {"Cl 3p": 2, "the rest": 98}, "shares_of_the_highest_filled_state_percent": {"Cl 3p": 97, "the rest": 3}, "shares_of_the_lowest_empty_state_percent": {"the rest": 100}}, "ground_state": {"method": "r²SCAN+rVV10", "program": "our DFT code", "energy_above_hull_meV_per_atom": 59, "magnetic_order": "none"}, "notes_on_the_results": {"notes": ["The highest energy at which Cs 5p holds most of the states is −5.55 eV, and the next band begins 4.40 eV above that. The highest energy at which Rb 4p holds most of the states is −7.95 eV, and the next band begins 1.95 eV above that.", "The rest of the states lies in shells that aren't named, such as most elements' outer s, or in no orbital, as between the atoms. At the conduction-band bottom it is so large that the named shells are a poor description. Most metals' empty p shells aren't projected on, so their neighbours' counts and shares take in part of that weight.", "The remaining notes are on the crystal's structure and ground state.", "The crystal's relaxation began in space group C2/m with 16 atoms in the primitive cell, and ended within 0.03 Å of the higher symmetry of space group R-3m."]}, "run_times": {"this_property": ["Our DFT code, r²SCAN+rVV10 single point with density of states (16 atoms, 4×4×4 k-mesh, 8×8×8 k-mesh for the density of states): 61 s on 16 vCPUs (Intel Xeon)."]}}